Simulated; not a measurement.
{"material": "amorphous Al₀.₈Si₀.₂O₀.₃₆N₀.₈₃ on GaN", "family": "amorphous insulators on GaN and silicon carbide", "design": {"channel": "GaN", "host": "Al", "guest": "Si", "share": 0.2, "nitrogen": 0.7}, "what": "one cell of amorphous Al₀.₈Si₀.₂O₀.₃₆N₀.₈₃", "formula": "Al48N50O21Si12", "method": "Quenched from the melt with the learned potential PET-MAD, which also gave the vibrations, and relaxed with its cell in r²SCAN (our DFT code). The gap with vibrations is from one snapshot, so its difference from the gap at rest is noisy. A gap is at Γ. It passes over one filled level for every 20 anions, and up to as many empty ones that are spread over fewer than ten atoms. Our DFT code is version 0.2.0, and VASP is version 6.6.1, in our patched build r10. PET-MAD gives forces in two ways, as the gradient of its energy and by a quicker direct prediction, which needn't agree with it. This cell was quenched with the gradient, and the glasses in the method's own check against measurements with the direct forces. The optical permittivity is from r²SCAN in VASP.", "check_against_measurements": {"summary": "Barriers for holes were compared with 18 photoemission values from three groups, mostly of simple oxides on GaN. A change of insulator within one group's values was 0.63 eV off, against 1.03 eV for predicting no change, but among the metal oxides alone it was hardly better than predicting no change. Barriers for electrons failed the same check (1.6 eV off, no better than no change), and oxynitrides, the interface's own dipole and the other properties are unchecked.", "properties": {"barrier for holes": {"bar": "missed, with an error in a change of 0.63 eV, where 0.5 was allowed and predicting no change gives 1.03", "least_change_taken_as_resolved": "0.65 eV"}}, "failed": {"barrier for electrons": "an error in a change of 1.63 eV, against a bar of 0.50 and 1.60 for predicting no change"}}, "known_limit": "Against 12 measured cases on GaN and SiC, ten of this method's conduction edges were within about 0.8 eV, as often high as low. MgO's was about 3 eV too low, and that of an oxide of Al and Ti 1.5 eV too high. So a change in the barrier for electrons between insulators was no better than predicting none.", "caveats": ["By our own rule, a cell is partly crystallised if its cations' strongest Bragg peak is over half a perfect crystal's. Glassy ones have 0.15 to 0.4 of it, and some lie between.", "The hybrid's gaps of these glasses can miss those of real films by about 2 eV either way. Silica's is 9.9 eV against a measured 8.9 (Afanas'ev and Stesmans, 2000), and MgO's barriers on GaN are 2.3 eV for holes and 0.1 for electrons, against a measured 1.2 and 2.8 (Supardan and colleagues, 2019)."], "quench_ps": 13.8, "partly_crystallised": false, "density_g_cm3": 2.961, "optical_permittivity_zz": 3.749, "gap_ev": {"r2scan": 3.106, "hse06": 3.926, "dielectric_dependent_pbe0": 4.803, "dielectric_dependent_pbe0_with_vibrations": 4.585}, "cations": {"Al": {"anions_around": 4.125, "median_bond_angstrom": 1.87}, "Si": {"anions_around": 4.0, "median_bond_angstrom": 1.729}}, "largest_force_left_ev_angstrom": 0.03, "structure_from_learned_potential": {"lattice_angstrom": [[11.428, 0.0, 0.0], [0.0, 11.428, 0.0], [0.0, 0.0, 11.428]], "sites_fractional": [["O", 0.9499, 0.9593, 0.8018], ["N", 0.5203, 0.6082, 0.5888], ["N", 0.117, 0.1868, 0.1864], ["Al", 0.9124, 0.6246, 0.5057], ["Al", 0.9519, 0.0443, 0.6585], ["Si", 0.044, 0.0625, 0.2313], ["N", 0.8524, 0.3803, 0.1829], ["N", 0.0752, 0.3472, 0.5627], ["Al", 0.4865, 0.7621, 0.5918], ["N", 0.5443, 0.7261, 0.9076], ["Al", 0.3831, 0.8113, 0.0096], ["Si", 0.3265, 0.507, 0.8913], ["N", 0.5914, 0.0943, 0.6357], ["Al", 0.9103, 0.4939, 0.2819], ["Si", 0.6925, 0.6989, 0.8666], ["O", 0.2816, 0.2456, 0.6926], ["Al", 0.1087, 0.099, 0.4776], ["Al", 0.7457, 0.8159, 0.611], ["O", 0.9473, 0.102, 0.5096], ["Al", 0.9739, 0.3451, 0.685], ["Al", 0.1192, 0.6616, 0.3174], ["Al", 0.1512, 0.1271, 0.0393], ["N", 0.0067, 0.3658, 0.845], ["Al", 0.1314, 0.4239, 0.931], ["N", 0.6831, 0.0887, 0.3622], ["O", 0.5749, 0.9284, 0.2173], ["Al", 0.9724, 0.8185, 0.7279], ["O", 0.8397, 0.4244, 0.6602], ["N", 0.5812, 0.9887, 0.8911], ["N", 0.6601, 0.7108, 0.348], ["N", 0.6894, 0.8031, 0.7599], ["N", 0.0507, 0.7724, 0.222], ["N", 0.0684, 0.4927, 0.3333], ["O", 0.9102, 0.741, 0.405], ["N", 0.6745, 0.1059, 0.1073], ["Si", 0.5222, 0.6216, 0.0195], ["N", 0.0523, 0.7976, 0.9622], ["Al", 0.6445, 0.8887, 0.3564], ["Si", 0.983, 0.2185, 0.8712], ["Al", 0.4397, 0.4226, 0.153], ["Si", 0.3799, 0.1334, 0.4225], ["O", 0.2953, 0.0105, 0.815], ["Al", 0.966, 0.2588, 0.1612], ["Al", 0.6272, 0.1744, 0.4999], ["N", 0.2424, 0.5953, 0.243], ["O", 0.9316, 0.1893, 0.7349], ["N", 0.4588, 0.709, 0.1217], ["N", 0.5683, 0.3249, 0.2055], ["N", 0.4394, 0.4995, 0.9957], ["Al", 0.9143, 0.403, 0.0155], ["N", 0.2689, 0.4679, 0.4946], ["Al", 0.0312, 0.9635, 0.9297], ["Si", 0.1039, 0.475, 0.4872], ["N", 0.7747, 0.7394, 0.9881], ["Al", 0.3008, 0.8617, 0.7396], ["Al", 0.2831, 0.2092, 0.205], ["O", 0.5474, 0.3665, 0.7544], ["O", 0.8728, 0.4909, 0.4328], ["Al", 0.1601, 0.4566, 0.193], ["N", 0.7993, 0.8894, 0.2802], ["N", 0.4649, 0.8814, 0.7054], ["Al", 0.2029, 0.1166, 0.7501], ["O", 0.8814, 0.5534, 0.9992], ["N", 0.1453, 0.7812, 0.4373], ["Al", 0.5681, 0.1666, 0.2528], ["N", 0.0704, 0.9838, 0.0927], ["N", 0.915, 0.6788, 0.7801], ["O", 0.1153, 0.0599, 0.6351], ["Al", 0.54, 0.5238, 0.7244], ["Al", 0.7466, 0.1984, 0.9963], ["O", 0.722, 0.3623, 0.9953], ["N", 0.6832, 0.5478, 0.8126], ["Al", 0.1554, 0.7205, 0.583], ["Al", 0.1665, 0.7197, 0.867], ["N", 0.6439, 0.566, 0.106], ["Si", 0.5655, 0.8613, 0.8176], ["N", 0.9073, 0.2173, 0.0009], ["Al", 0.2958, 0.852, 0.4452], ["Al", 0.3908, 0.3163, 0.787], ["O", 0.7717, 0.2459, 0.5016], ["Al", 0.3215, 0.4897, 0.3375], ["Al", 0.5842, 0.9805, 0.0563], ["Al", 0.3562, 0.5717, 0.5976], ["N", 0.0887, 0.9984, 0.3532], ["O", 0.4523, 0.1854, 0.8538], ["N", 0.4217, 0.9592, 0.0542], ["N", 0.8482, 0.6308, 0.2152], ["Si", 0.5121, 0.9779, 0.5892], ["N", 0.1004, 0.1232, 0.8858], ["N", 0.1373, 0.8008, 0.7233], ["N", 0.0668, 0.3982, 0.0769], ["Al", 0.7795, 0.3982, 0.5134], ["Al", 0.5572, 0.6437, 0.2425], ["N", 0.3895, 0.0003, 0.503], ["Al", 0.6689, 0.3766, 0.8491], ["Al", 0.6464, 0.6039, 0.4826], ["O", 0.2797, 0.3646, 0.8971], ["N", 0.4931, 0.2385, 0.4358], ["Si", 0.8048, 0.7441, 0.3005], ["Al", 0.8403, 0.1415, 0.4068], ["N", 0.2418, 0.1893, 0.4439], ["Al", 0.5434, 0.3822, 0.3658], ["N", 0.4721, 0.5171, 0.2958], ["N", 0.2993, 0.3684, 0.2174], ["N", 0.3777, 0.5084, 0.75], ["O", 0.8876, 0.8925, 0.6118], ["O", 0.3116, 0.7832, 0.8749], ["N", 0.3677, 0.8336, 0.3095], ["N", 0.0568, 0.5935, 0.5636], ["N", 0.6044, 0.8695, 0.5214], ["Al", 0.5868, 0.121, 0.7933], ["Al", 0.3236, 0.7231, 0.2084], ["Al", 0.3859, 0.0698, 0.9392], ["N", 0.3231, 0.7397, 0.5818], ["Al", 0.4178, 0.9541, 0.2209], ["N", 0.7731, 0.6558, 0.5773], ["N", 0.6462, 0.4482, 0.4595], ["Si", 0.7817, 0.6262, 0.0848], ["O", 0.2454, 0.7993, 0.0917], ["O", 0.6978, 0.2161, 0.8476], ["N", 0.1938, 0.5708, 0.9124], ["N", 0.9052, 0.1273, 0.2514], ["O", 0.2993, 0.1569, 0.044], ["Al", 0.8143, 0.5755, 0.7129], ["Al", 0.6944, 0.4029, 0.1455], ["N", 0.402, 0.1098, 0.2683], ["Si", 0.1037, 0.8305, 0.1034], ["Al", 0.7688, 0.036, 0.2241], ["Al", 0.0238, 0.8532, 0.3593], ["Al", 0.2324, 0.3063, 0.5519], ["Al", 0.9245, 0.6968, 0.934]]}, "structure_after_r2scan": {"lattice_angstrom": [[11.554, -0.241, -0.09], [-0.241, 11.409, 0.18], [-0.09, 0.18, 11.359]], "sites_fractional": [["O", 0.9556, 0.9543, 0.7985], ["N", 0.5209, 0.6071, 0.5882], ["N", 0.1123, 0.1859, 0.1881], ["Al", 0.9138, 0.6262, 0.5037], ["Al", 0.9501, 0.0467, 0.6568], ["Si", 0.0349, 0.0603, 0.2328], ["N", 0.8511, 0.3807, 0.1834], ["N", 0.0743, 0.3421, 0.56], ["Al", 0.4895, 0.7597, 0.5989], ["N", 0.5506, 0.7184, 0.9], ["Al", 0.3796, 0.8181, 0.0129], ["Si", 0.3261, 0.5047, 0.891], ["N", 0.5919, 0.0947, 0.6364], ["Al", 0.9094, 0.4975, 0.2798], ["Si", 0.6951, 0.6961, 0.8607], ["O", 0.2798, 0.2464, 0.6948], ["Al", 0.1057, 0.0961, 0.477], ["Al", 0.7485, 0.8159, 0.6058], ["O", 0.9478, 0.1063, 0.5063], ["Al", 0.9732, 0.3458, 0.6813], ["Al", 0.1274, 0.6576, 0.3162], ["Al", 0.1434, 0.1292, 0.0428], ["N", 0.0074, 0.3668, 0.8406], ["Al", 0.1296, 0.4227, 0.9306], ["N", 0.6835, 0.1009, 0.362], ["O", 0.5704, 0.9365, 0.2181], ["Al", 0.9805, 0.8201, 0.7216], ["O", 0.8424, 0.4269, 0.6605], ["N", 0.5969, 0.9837, 0.8925], ["N", 0.6587, 0.706, 0.3487], ["N", 0.689, 0.8026, 0.7523], ["N", 0.0536, 0.7658, 0.2229], ["N", 0.0672, 0.4926, 0.3318], ["O", 0.911, 0.7485, 0.4043], ["N", 0.6699, 0.1151, 0.1082], ["Si", 0.5209, 0.6233, 0.0174], ["N", 0.0589, 0.7965, 0.9619], ["Al", 0.6343, 0.8747, 0.3525], ["Si", 0.9795, 0.2197, 0.8713], ["Al", 0.4367, 0.4203, 0.1538], ["Si", 0.3784, 0.1311, 0.4247], ["O", 0.2874, 0.0126, 0.8187], ["Al", 0.9655, 0.2607, 0.1617], ["Al", 0.6311, 0.1775, 0.4998], ["N", 0.2459, 0.5933, 0.242], ["O", 0.9284, 0.1874, 0.7343], ["N", 0.4614, 0.7114, 0.1173], ["N", 0.5653, 0.3276, 0.2056], ["N", 0.4365, 0.4991, 0.9982], ["Al", 0.9105, 0.4055, 0.0166], ["N", 0.2673, 0.4661, 0.4936], ["Al", 0.031, 0.9623, 0.9299], ["Si", 0.1032, 0.4732, 0.4862], ["N", 0.7806, 0.7395, 0.9798], ["Al", 0.3041, 0.8682, 0.7422], ["Al", 0.2764, 0.2076, 0.2114], ["O", 0.5443, 0.3674, 0.7578], ["O", 0.8704, 0.4947, 0.4299], ["Al", 0.1597, 0.4556, 0.1932], ["N", 0.7846, 0.8908, 0.2751], ["N", 0.4672, 0.881, 0.708], ["Al", 0.1962, 0.1182, 0.7528], ["O", 0.8821, 0.5564, 0.0042], ["N", 0.156, 0.7747, 0.4356], ["Al", 0.5644, 0.1702, 0.2592], ["N", 0.0658, 0.9812, 0.0944], ["N", 0.9225, 0.6785, 0.7772], ["O", 0.1107, 0.0612, 0.6365], ["Al", 0.5401, 0.5239, 0.7268], ["Al", 0.7462, 0.2015, 0.9946], ["O", 0.7243, 0.3653, 0.9928], ["N", 0.6873, 0.5468, 0.809], ["Al", 0.1616, 0.7148, 0.585], ["Al", 0.1684, 0.7189, 0.8673], ["N", 0.6427, 0.5682, 0.104], ["Si", 0.5733, 0.8601, 0.8179], ["N", 0.9047, 0.2201, 0.0005], ["Al", 0.3059, 0.8458, 0.4472], ["Al", 0.3892, 0.3176, 0.7903], ["O", 0.7774, 0.2493, 0.5036], ["Al", 0.3232, 0.4859, 0.3373], ["Al", 0.5826, 0.9885, 0.0551], ["Al", 0.3577, 0.568, 0.5966], ["N", 0.0836, 0.9958, 0.355], ["O", 0.4517, 0.183, 0.8573], ["N", 0.422, 0.9667, 0.0518], ["N", 0.8436, 0.6357, 0.2171], ["Si", 0.5151, 0.9764, 0.588], ["N", 0.0952, 0.1261, 0.8875], ["N", 0.1439, 0.8013, 0.7196], ["N", 0.0633, 0.3989, 0.0773], ["Al", 0.779, 0.4004, 0.5149], ["Al", 0.5613, 0.6385, 0.2386], ["N", 0.3894, 0.9957, 0.5048], ["Al", 0.6713, 0.3772, 0.8447], ["Al", 0.6457, 0.6012, 0.4859], ["O", 0.2755, 0.362, 0.8994], ["N", 0.4956, 0.2342, 0.4335], ["Si", 0.8029, 0.7483, 0.3005], ["Al", 0.8397, 0.1485, 0.4057], ["N", 0.2431, 0.1862, 0.4458], ["Al", 0.5438, 0.3819, 0.3668], ["N", 0.4722, 0.5141, 0.2954], ["N", 0.2951, 0.3674, 0.2194], ["N", 0.3791, 0.5033, 0.7507], ["O", 0.8902, 0.8942, 0.6082], ["O", 0.3141, 0.7851, 0.8778], ["N", 0.3785, 0.8301, 0.3125], ["N", 0.0572, 0.5888, 0.5625], ["N", 0.603, 0.8697, 0.5198], ["Al", 0.5844, 0.1192, 0.7953], ["Al", 0.3321, 0.7214, 0.2111], ["Al", 0.371, 0.0776, 0.9455], ["N", 0.3278, 0.7322, 0.5835], ["Al", 0.4167, 0.958, 0.2212], ["N", 0.776, 0.6562, 0.575], ["N", 0.643, 0.4449, 0.4685], ["Si", 0.7819, 0.6297, 0.0836], ["O", 0.2479, 0.8045, 0.0981], ["O", 0.6958, 0.2198, 0.8451], ["N", 0.1985, 0.5692, 0.9094], ["N", 0.9022, 0.1272, 0.2514], ["O", 0.2911, 0.1573, 0.0483], ["Al", 0.8185, 0.5755, 0.7119], ["Al", 0.6937, 0.4017, 0.1425], ["N", 0.3957, 0.1093, 0.2701], ["Si", 0.1064, 0.83, 0.105], ["Al", 0.7587, 0.0413, 0.2279], ["Al", 0.0366, 0.8448, 0.3596], ["Al", 0.2296, 0.3039, 0.551], ["Al", 0.9267, 0.6977, 0.9314]]}, "run_times": ["r²SCAN and HSE06 on the channel's crystal in our DFT code (4 atoms): 11 s on 16 vCPUs (Intel Xeon).", "melt and quench of the insulator on the channel with PET-MAD, 10 runs (319 atoms): 849 to 1,634 s each on 16 vCPUs (AMD EPYC, Intel Xeon).", "r²SCAN relaxation of the stack in our DFT code, 10 runs (409 atoms): 295 to 2,031 s each on 16 vCPUs (AMD EPYC, Intel Xeon).", "melt, quench and vibrations of the glass with PET-MAD, on its energy's gradient, 6 runs (131 atoms): 5,900 to 5,985 s each on 4 vCPUs (AMD EPYC).", "r²SCAN relaxation of the glass in our DFT code, 6 runs (131 atoms): 82 to 400 s each on 16 vCPUs (AMD EPYC, Intel Xeon).", "levels of the glass in our DFT code, once with HSE06 and twice with dielectric-dependent PBE0, 6 runs (131 atoms): 157 to 368 s each on 16 vCPUs (AMD EPYC, Intel Xeon)."]}